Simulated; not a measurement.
{"formula": "Pb2Ti3O8", "space_group": "C2/m", "property": "large polarons", "method": {"name": "r²SCAN+rVV10, by Fröhlich's model and Feynman's solution of it, from the band masses, the Born charges and the vibrations at Γ, with the response to a field in r²SCAN", "program": "dft", "known_error": "In our tests on six simple semiconductors and halides, the electrons' coupling lay within 20% of the value that follows from measurements in five (listed by Devreese, arXiv:cond-mat/0004497) and was half of it in CuCl (whose measured phonon we took from memory), and holes, edges of d or f bands and compounds of Pb, Bi or Po weren't tested."}, "notes": ["Spin–orbit coupling is left out. Where an edge is made of the levels of Pb, other than s levels, it can change that carrier's mass severalfold, and the other values change with the mass.", "Masses are in electron masses, at the polar phonons' energy from each band edge, and α is the Fröhlich coupling. The model leaves out short-range forces, which can trap a carrier whatever its α.", "Here k is in the reciprocal vectors of the cell that is given.", "The remaining notes are on the crystal's structure and ground state.", "The gap in r²SCAN+rVV10 is typically 20 to 30% too narrow, by our tests."], "values": {"electron_frohlich_coupling": 2.89, "electron_polaron_binding_meV": 202, "electron_polaron_mass_m_e": 3.4, "hole_frohlich_coupling": 1.92, "hole_polaron_binding_meV": 136, "hole_polaron_mass_m_e": 1.0, "mean_longitudinal_polar_phonon_meV": 68}, "structure": {"cell": {"a": 12.214, "b": 5.999, "c": 5.133, "beta": 109.71}, "sites": [["Pb", "4i", 0.2933, 0, 0.8368], ["Ti", "2a", 0, 0, 0], ["Ti", "4h", 0, 0.2591, 0.5], ["O", "4i", 0.0874, 0, 0.3974], ["O", "4i", 0.4022, 0, 0.5365], ["O", "8j", 0.0905, 0.2273, 0.8908]], "relaxed_in": "r²SCAN+rVV10", "starting_structure": "a calculated one, made by putting other elements into a structure from the Materials Project or the Crystallography Open Database and relaxing it with the learned potential PET-OMat"}, "ground_state": {"method": "r²SCAN+rVV10", "program": "dft", "energy_above_hull_meV_per_atom": 39, "magnetic_order": "none"}, "notes_on_the_results": {"notes": ["ε∞ is 5.72 and ε₀ is 52.4, and 1/ε∞ − 1/ε₀, as a mean over directions, is 0.155. The longitudinal polar modes that screen most lie between 34 and 88 meV.", "Electrons, at Γ: the conductivity mass is 1.7, and α uses ⟨√m⟩² = 1.7. Summed over the polar modes, α is 2.89, and with a mean phonon of 67 meV the length √(ħ/2mω) is 5.9 Å. The polaron is bound by 202 meV, and its mass is 3.4. By direction and band, the masses run from about 1.0 to 3.6 or more, so one mass stands for them only roughly. So heavy a carrier, with so short a length, may really be a small polaron, which this model doesn't describe.", "Holes, at the zone-boundary point k = (1, 0, 0): the conductivity mass is 0.68, and α uses ⟨√m⟩² = 0.75. Summed over the polar modes, α is 1.92, and with a mean phonon of 69 meV the length √(ħ/2mω) is 8.6 Å. The polaron is bound by 136 meV, and its mass is 1.0. With the band's anisotropy, the coupling adds to the polaron's mass, to first order, as α = 2.28 would in a round band. By direction and band, the masses run from about 0.33 to 1.4 or more, so one mass stands for them only roughly.", "Each band within 0.12 eV of an edge is calculated out to 0.4 Å⁻¹ from it, and interpolated smoothly between the calculated directions. The conductivity mass is from the carriers' mean squared speed in those bands, by Boltzmann's weights. Their kT is set to two fifths of the phonons' energy, so that a parabolic band's current would be carried at that energy.", "For the coupling and the range of masses, a band is taken as a parabola in each direction, which understates α and the polaron's mass where it flattens further out. Where it doesn't reach the phonons' energy, the parabola is fitted where it comes nearest to that, and is rough. In the coupling, a split-off band counts by its Boltzmann factor at 300 K, or is left out if it's over 0.04 eV away and flat in some direction. A polaron's mass is the conductivity mass times the factor that Feynman's whole solution gives for the ellipsoid that best fits its band."]}, "run_times": {"this_property": ["r²SCAN+rVV10 finite-difference Γ-point phonons with their ground state (13 atoms, 84 k-points): 1.7 min on 16 vCPUs (AMD EPYC).", "r²SCAN DFPT permittivity and Born charges with their ground state (13 atoms, 84 k-points, further k-points of its own for the field's response): 13 s on 16 vCPUs (AMD EPYC).", "r²SCAN+rVV10 single point with band energies, 2 runs (13 atoms, 60 k-points, bands at 105 k-points): 9 to 10 s each on 16 vCPUs (AMD EPYC).", "r²SCAN+rVV10 single point with band energies, 2 runs (13 atoms, 60 k-points): 9 s (bands at 1 k-point) and 10 s (bands at 10 k-points) on 4 vCPUs (AMD EPYC).", "Together these used 37 vCPU-minutes."]}}